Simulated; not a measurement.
{"formula": "UIn3", "space_group": "Pm-3m", "property": "relaxed structure and formation energy", "method": {"name": "r²SCAN", "program": "dft", "known_error": "On compounds of Pa to Cm in our tests, with or without rVV10, it missed over 50 measured formation enthalpies by 0.07 to 0.08 eV per atom and 147 volumes by 2.2% on average."}, "notes": ["A learned potential took the relaxation's first steps, and DFT finished it. No distortion of lower symmetry was looked for, except any that an order of spins or orbitals brings, so the crystal may be unstable against one.", "The values with spin–orbit coupling rest on a further run, with no atom moved and the spins started along c. All the others leave it out. With Pa to Cm we haven't tested the coupling's effect on the formation energy, which can differ much between functionals.", "The hull is built from a list of measured and predicted phases of these elements, in the same method. Most of those were relaxed by a learned potential and then loosely by DFT, which in a few left the potential's cell as it was.", "In our tests the cohesive energies of Th to Cm missed by up to 1 eV per atom.", "The states at the Fermi level are averaged over about 0.1 eV.", "Our list of phases has no other structure of this formula, so none was compared.", "A partly filled 5f shell has several states in r²SCAN, and a calculation can end in one that is up to 0.1 eV per atom above the lowest, with another gap and another ranking of the magnetic orders. In our tests, r²SCAN's volumes for metals with moments on uranium ran from 4% too small to 7% too large.", "The moments on uranium are the spins alone, without the orbital moment, which opposes the spin and is usually as large or larger. The real moments on uranium, and their order, may be quite different, and in many such metals they vanish.", "Uranium has no stable isotope, so this crystal is radioactive.", "DFT can miss strong correlation in the 5f bands of uranium, so the real states at the Fermi level may be quite different.", "r²SCAN can give a metal moments that are too large, or that the real one lacks, and can choose the wrong order."], "values": {"formation_energy_eV_per_atom": -0.309, "energy_above_hull_meV_per_atom": 0, "cohesive_energy_eV_per_atom": 3.47, "band_gap_eV": 0.0, "states_at_fermi_level_per_eV_per_atom": 0.46, "unenhanced_sommerfeld_coefficient_mJ_per_K2_per_mol_of_atoms": 1.08, "density_g_per_cm3": 9.74, "volume_Å3_per_atom": 24.82, "magnetic_order": "antiferromagnetic", "kind_of_order_is_decided_in_this_method": true, "net_moment_μB_per_formula_unit": 0.0, "formation_energy_with_spin_orbit_eV_per_atom": -0.303, "band_gap_with_spin_orbit_eV": 0.0, "states_at_fermi_level_with_spin_orbit_per_eV_per_atom": 0.49, "dimensions_of_bonding": 3, "is_polar": false, "nearest_neighbours_Å": {"U–In": 3.27}, "neighbours": {"U": "12 In at 3.27 Å [cuboctahedron]", "In": "4 U at 3.27 Å and 8 In at 3.27 Å [cuboctahedron]"}, "lowest_mixture_of_other_formulas": [{"formula": "UIn4", "space_group": "Imma", "share_of_atoms": 0.714, "formation_energy_eV_per_atom": -0.189, "structure_is_by_analogy": true}, {"formula": "U3In5", "space_group": "Cmcm", "share_of_atoms": 0.286, "formation_energy_eV_per_atom": -0.168, "structure_is_by_analogy": true}], "energy_above_that_mixture_meV_per_atom": -127}, "measured": ["Measured at an unlisted temperature: a = 4.601 Å (Lawrence et al., Physical Review B 29, 568, 1984; COD 1540234). The relaxed volume is 1.9% larger.", "The measured magnetic order is antiferromagnetic, in a type-II pattern, by perturbed angular correlation, on a polycrystal, at low temperature (Cottenier et al., Journal of Physics: Condensed Matter, 1998).", "The measured ordered moment of its U atoms is 1 μB (quoted by Kolomiets et al., arXiv:1502.04948, 2015). In U the orbital moment opposes the spin and is often the larger, so the measured moment can't be compared with a calculated spin, and any nearness of the two is chance.", "The measured Néel temperature is 88 K, by magnetic susceptibility, on a single crystal (Bartha et al., arXiv:1501.02154, 2015).", "The measured Weiss temperature is −300 K, from a Curie–Weiss fit, on a single crystal (Bartha et al., arXiv:1501.02154, 2015).", "The measured effective moment of the f ion is 3.16 μB, from a Curie–Weiss fit, on a single crystal (Bartha et al., arXiv:1501.02154, 2015).", "The measured Sommerfeld coefficient is 40 mJ/K² per mole of formula units (quoted by Matsumoto et al., arXiv:1307.4231, 2013).", "Another published value of the Sommerfeld coefficient is 50 mJ/K² per mole of formula units (quoted by Fujimori et al., arXiv:1709.06235, 2017).", "A real order can be non-collinear, or repeat over a longer distance than any of the few arrangements that are calculated.", "An ordered moment that is measured by neutrons includes the orbital part, and in an antiferromagnet is lowered by zero-point fluctuations of the spins, while a calculated one is the spin within a sphere.", "Measured: Sommerfeld coefficient 12.5 mJ/(K²·mol of atoms) (AuCu3 type, compacted powder, not corrected for antiferromagnetic contribution, low-temperature specific heat).", "Measured: Sommerfeld coefficient 10 mJ/(K² mol of atoms).", "Measured: band gap 0 eV (AuCu3 type, a metal, no gap).", "Measured: formation enthalpy -63.7 kJ/mol (AuCu3 type, 298 K, dynamic differential calorimetry).", "Measured: volume 24.35 Å³/atom (diffraction)."], "structure": {"cell": {"a": 4.63}, "sites": [["U", "1a", 0, 0, 0], ["In", "3c", 0, 0.5, 0.5]], "relaxed_in": "r²SCAN", "before_relaxation": {"source": "a measured one from the Crystallography Open Database", "space_group": "Pm-3m", "cell": {"a": 4.601}, "sites": [["U", "1a", 0, 0, 0], ["In", "3c", 0, 0.5, 0.5]]}}, "notes_on_the_results": {"notes": ["The formation energy is relative to α-U and tetragonal In.", "The relaxed crystal is itself among the listed phases, one from the Materials Project, and the Materials Project or the COD lists a sample in its space group."]}, "run_times": {"relaxation_and_ground_state": ["r²SCAN single point, 8 runs: from 4 s (4 atoms, 500 k-points, light settings) to 42 s (8 atoms, 250 k-points, spin-polarised, light settings) on 4 vCPUs (AMD EPYC), summing to 2.2 min.", "r²SCAN relaxation (4 atoms, 500 k-points, spin-polarised, 4 steps): 30 s on 4 vCPUs (AMD EPYC).", "r²SCAN relaxation, 2 runs (spin-polarised, 4 steps): 21 s (8 atoms, 6×6×6 k-mesh) and 29 s (4 atoms, 2,000 k-points) on 16 vCPUs (AMD EPYC).", "r²SCAN single point with band energies (8 atoms, 432 k-points, bands at 45 k-points, spin-polarised): 9 s on 16 vCPUs (AMD EPYC).", "r²SCAN single point with density of states (8 atoms, 5×5×5 k-mesh, 10×10×10 k-mesh for the density of states, spin-polarised): 15 s on 4 vCPUs (AMD EPYC).", "r²SCAN+SOC single point with density of states (8 atoms, 5×5×5 k-mesh, 10×10×10 k-mesh for the density of states): 86 s on 16 vCPUs (AMD EPYC).", "Together these used 50 vCPU-minutes."]}}